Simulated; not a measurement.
{"property": "hyperfine couplings of a paramagnetic defect, as ESR and ENDOR would see them", "host": "α-Al₂O₃", "formula": "Al2O3", "defect": "a vacancy of O", "symbol": "v_O", "charge": -1, "spin_S": "1/2", "method": "Every coupling is calculated by DFT, and not measured, in the plane-wave PAW program VASP 6.6.1 (a patched build), with the tensors as in Szász, Hornos, Marsman and Gali (Phys. Rev. B 88, 075202). Each is under its method's name: the screened hybrid HSE06; DD-PBE0, an unscreened hybrid with a share of 1/ε∞ = 0.322 of exact exchange (with ε∞ from r²SCAN in our DFT code); the meta-GGA r²SCAN; or the GGA PBEsol. With less exact exchange a trapped carrier tends to spread further. The cell has 190 sites, on r²SCAN's lattice from our DFT code, with the Γ point alone, a cutoff of 400 eV and the PAW files Al_GW and O. The starting structure and the spin came from an earlier search over sites, shapes and spins, in r²SCAN and HSE06 in our DFT code. HSE06 relaxed it at that spin, aiming at forces under 0.05 eV/Å. Each method was then made self-consistent at that one structure and spin, from HSE06's orbitals. The contact term includes VASP's perturbative term for the core's polarisation at O, which VASP finds with a GGA's potential in every method. It leaves out the frozen core's polarisation at Al. The calculation is scalar-relativistic, with no spin–orbit coupling, and so has no g shift and no orbital term. It has no vibrations either. Nuclear spins, moments and abundances are from EasySpin's table, after Stone (IAEA INDC(NDS)-0658 and 0650).", "lab_check": "For nuclei other than transition-metal guests' own, the method passed its check against 73 measured couplings of 45 centres: HSE06's median error in a coupling's size was 7%, with 65 within 30%. DD-PBE0's was 7%, r²SCAN's 10% and PBEsol's 19%. HSE06's median error in 16 measured quadrupole couplings' sizes was 8%, and 58 of 71 centres had the point group of their source's model. Signs weren't checked, and many of the measured values were read from abstracts or from others' tables. Another 8 measured centres have no finished calculation.", "known_error": "In tests in HSE06 on a few centres, the largest coupling of the atom with the most spin changed by up to 7% in a cell twice as large (5 centres, in SiC, AlN, Si₃N₄ and HfO₂), by up to 3% with a higher cutoff and finer grids (9 centres), and by under 1% when relaxed further (10). In the first two of those tests, weaker couplings changed by up to 11% and 6%. All of those were at the Γ point. For five more centres in smaller cells of InGaZnO₄, In₂O₃ and ZnO, three of them at a mean-value point, the higher cutoff and finer grids changed none by over 4%. In narrower gaps the spin reaches further, and the errors are larger: for Se⁺ in Si, in PBEsol, 512 sites on a mesh changed the nearest Si's coupling by about 20%, and a weaker one by over a factor of two. Each PAW file was tested on a few small radicals or free ions, against all-electron X2C in PySCF in the same functional, with the coupling's operator by our own code. Each isotope below has VASP's error in a for the worst test with s-like spin, and for the worst with pure p or d spin, whose a comes from polarisation alone, where there was such a test. Those errors are percentages of the all-electron HSE06 value, and a positive one lies on the side away from zero. With p or d spin, much of r²SCAN's and PBEsol's difference from HSE06 in a is this error in the core's treatment, so b and the atoms' spins compare the functionals more fairly. The field gradients weren't tested in that way. Quadrupole couplings of B, Zn, Ga, Ge and In may be somewhat off. Searching 61 defects again, with three times the random moves, found a lower state at 7 of their 183 stable charges (4%).", "definitions": "Couplings are for H = S·A·I, with the state's whole spin S, and include the sign of the isotope's magnetic moment. The isotropic part a is the contact term. The axial part b is half of the dipolar principal value of largest size, so an axial tensor has a + 2b along its axis and a − b across it. At g = 2, 28.0 MHz splits a line by 1 mT. Vzz is the electric field gradient's principal value of largest size, and η is |Vxx − Vyy|/|Vzz|. In the methods other than HSE06, b and Vzz are from the principal values whose axes lie nearest to HSE06's. An atom's spin is the net spin, in electrons, of all the space that is nearer to it than to any other atom, so a vacancy's is shared among its neighbours. The parts by angular momentum are those within its PAW sphere, which misses much of a diffuse orbital and can take in some of a neighbour's. Places are in Å from the defect's middle. They and the axes are in the Cartesian frame of the primitive cell below. A small v is a vacancy.", "notes": ["In the search this charge was never the lowest, at any Fermi level in the gap, so it would be seen only out of equilibrium, as after light or irradiation.", "The quadrupole coupling of Al may be somewhat too small, through its PAW file."], "structure_in_HSE06": {"in_words": "A 4-fold site of O is empty. Of the host's other atoms, these have drawn together: Al–Al from 3.22 to 2.68 Å. Of the host's other atoms, these have drawn apart: Al–O from 1.97 to 2.63 Å.", "atoms_as_element_x_y_z_spin": ["Al -1.21 -0.16 0.47 0.22", "Al 0.69 -1.52 -0.84 0.23", "Al 0.73 1.24 -1.25 0.01", "Al 0.67 1.33 1.38 0.21", "O 2.19 1.27 0.00 0.01"]}, "spin_on_all_atoms_by_element": {"HSE06": {"Al": 0.69, "O": 0.3}, "DD-PBE0": {"Al": 0.7, "O": 0.3}, "r²SCAN": {"Al": 0.7, "O": 0.3}, "PBEsol": {"Al": 0.68, "O": 0.32}}, "isotopes": {"²⁷Al": {"I": "5/2", "γ/2π_MHz/T": 11.103, "Q_barn": 0.1466, "natural_abundance_percent": 100.0, "tests_on_radicals": {"with s-like spin": {"all_electron_a_in_HSE06_MHz": 640, "VASP's_error_percent": {"HSE06": -1, "r²SCAN": -5, "PBEsol": 0}}, "with pure p spin": {"all_electron_a_in_HSE06_MHz": -118, "VASP's_error_percent": {"HSE06": 4, "r²SCAN": 11, "PBEsol": -4}}, "VASP's_error_in_b_in_HSE06_percent": 0}}, "¹⁷O": {"I": "5/2", "γ/2π_MHz/T": -5.774, "Q_barn": -0.0256, "natural_abundance_percent": 0.038, "tests_on_radicals": {"with s-like spin": {"all_electron_a_in_HSE06_MHz": -275, "VASP's_error_percent": {"HSE06": 3, "r²SCAN": 15, "PBEsol": 6}}, "with pure p spin": {"all_electron_a_in_HSE06_MHz": -58.8, "VASP's_error_percent": {"HSE06": 5, "r²SCAN": 69, "PBEsol": 19}}, "VASP's_error_in_b_in_HSE06_percent": 2}}}, "about_the_shells": "No symmetry was imposed on the runs. The approximate point group has those of the crystal's operations that keep the nearby atoms within 0.07 Å (0.2 Å in a flexible network, if its bonds match), and the main spins and their couplings within 15%, in HSE06 or on a mesh if one was run. Spins and tensors are averaged over it, since the supercell and its k-point often have less symmetry than the defect. Where they split like nuclei by more than that, the group found is too low. A shell is the nuclei of one element that lie about as far from the defect's middle and whose principal values match within about 5% of the largest, by symmetry or by chance. Its values are their mean, and its place, neighbours and axis are those of one of them. Only the defect's own atoms, those with the most spin and the most strongly coupled are given, and none that lies nearly as close to the defect's image in the next cell. The values are for one frozen structure, whose spin can be gathered on fewer atoms than ESR finds. A real centre that hops or tunnels between like distortions shows their average, and one on another of the host's sites may differ.", "approximate_point_group": "C1", "shells": [{"nucleus": "²⁷Al", "count": 1, "role": "the one with the most spin in HSE06", "place_Å": "0.69 -1.52 -0.84", "neighbours": "5 O at 1.89 to 2.04 Å", "spin_on_each_atom": {"HSE06": 0.234, "DD-PBE0": 0.236, "r²SCAN": 0.236, "PBEsol": 0.221}, "spin_in_its_sphere_in_HSE06": {"s": 0.076, "p": 0.052, "d": 0.009}, "isotropic_a_MHz": {"HSE06": 729, "DD-PBE0": 730, "r²SCAN": 714, "PBEsol": 718}, "axial_b_MHz": {"HSE06": 21.9, "DD-PBE0": 22.4, "r²SCAN": 22.5, "PBEsol": 19.3}, "principal_values_in_HSE06_MHz": [773, 708, 707], "axis_of_b_in_HSE06": "0.63 -0.63 -0.46", "quadrupole_coupling_eQVzz/h_MHz": {"HSE06": -9.12, "DD-PBE0": -9.39, "r²SCAN": -9.29, "PBEsol": -7.84}, "η_in_HSE06": 0.41}, {"nucleus": "²⁷Al", "count": 1, "place_Å": "0.67 1.33 1.38", "from_the_nearest_atom_with_the_most_spin_Å": 3.61, "neighbours": "5 O at 1.83 to 2.05 Å", "spin_on_each_atom": {"HSE06": 0.21, "DD-PBE0": 0.212, "r²SCAN": 0.215, "PBEsol": 0.194}, "spin_in_its_sphere_in_HSE06": {"s": 0.055, "p": 0.051, "d": 0.015}, "isotropic_a_MHz": {"HSE06": 529, "DD-PBE0": 530, "r²SCAN": 527, "PBEsol": 523}, "axial_b_MHz": {"HSE06": 22.2, "DD-PBE0": 22.7, "r²SCAN": 22.8, "PBEsol": 19.6}, "principal_values_in_HSE06_MHz": [574, 507, 507], "axis_of_b_in_HSE06": "0.43 0.59 0.68", "quadrupole_coupling_eQVzz/h_MHz": {"HSE06": -9.19, "DD-PBE0": -9.4, "r²SCAN": -9.35, "PBEsol": -8.28}, "η_in_HSE06": 0.45}, {"nucleus": "¹⁷O", "count": 1, "place_Å": "-0.91 1.24 2.30", "from_the_nearest_atom_with_the_most_spin_Å": 4.47, "neighbours": "3 Al at 1.78 to 1.87 Å", "spin_on_each_atom": {"HSE06": 0.057, "DD-PBE0": 0.057, "r²SCAN": 0.057, "PBEsol": 0.056}, "spin_in_its_sphere_in_HSE06": {"s": 0.01, "p": 0.034}, "isotropic_a_MHz": {"HSE06": -95.3, "DD-PBE0": -95.9, "r²SCAN": -98.8, "PBEsol": -92.8}, "core's_part_of_a_in_HSE06_MHz": 4.43, "axial_b_MHz": {"HSE06": -7.46, "DD-PBE0": -7.57, "r²SCAN": -7.59, "PBEsol": -7.0}, "principal_values_in_HSE06_MHz": [-110, -87.9, -87.7], "axis_of_b_in_HSE06": "-0.31 0.33 0.89", "quadrupole_coupling_eQVzz/h_MHz": {"HSE06": 2.5, "DD-PBE0": 2.51, "r²SCAN": 2.38, "PBEsol": 2.32}, "η_in_HSE06": 0.41}, {"nucleus": "¹⁷O", "count": 1, "place_Å": "0.01 2.64 -0.02", "from_the_nearest_atom_with_the_most_spin_Å": 4.29, "neighbours": "4 Al at 1.81 to 2.02 Å", "spin_on_each_atom": {"HSE06": 0.058, "DD-PBE0": 0.058, "r²SCAN": 0.059, "PBEsol": 0.058}, "spin_in_its_sphere_in_HSE06": {"s": 0.008, "p": 0.03}, "isotropic_a_MHz": {"HSE06": -80.0, "DD-PBE0": -80.0, "r²SCAN": -83.1, "PBEsol": -81.3}, "core's_part_of_a_in_HSE06_MHz": 4.04, "axial_b_MHz": {"HSE06": -6.79, "DD-PBE0": -6.88, "r²SCAN": -6.89, "PBEsol": -6.42}, "principal_values_in_HSE06_MHz": [-93.5, -73.3, -73.1], "axis_of_b_in_HSE06": "0.02 0.96 -0.28", "quadrupole_coupling_eQVzz/h_MHz": {"HSE06": 2.45, "DD-PBE0": 2.46, "r²SCAN": 2.34, "PBEsol": 2.29}, "η_in_HSE06": 0.71}, {"nucleus": "¹⁷O", "count": 1, "place_Å": "-0.21 -2.97 -0.04", "from_the_nearest_atom_with_the_most_spin_Å": 1.89, "neighbours": "4 Al at 1.82 to 1.97 Å", "spin_on_each_atom": {"HSE06": 0.044, "DD-PBE0": 0.044, "r²SCAN": 0.044, "PBEsol": 0.044}, "spin_in_its_sphere_in_HSE06": {"s": 0.006, "p": 0.022}, "isotropic_a_MHz": {"HSE06": -58.1, "DD-PBE0": -57.8, "r²SCAN": -60.4, "PBEsol": -60.6}, "core's_part_of_a_in_HSE06_MHz": 3.1, "axial_b_MHz": {"HSE06": -5.13, "DD-PBE0": -5.19, "r²SCAN": -5.22, "PBEsol": -4.85}, "principal_values_in_HSE06_MHz": [-68.3, -53.0, -52.9], "axis_of_b_in_HSE06": "0.18 0.98 -0.03", "quadrupole_coupling_eQVzz/h_MHz": {"HSE06": 2.35, "DD-PBE0": 2.36, "r²SCAN": 2.25, "PBEsol": 2.16}, "η_in_HSE06": 0.5}, {"nucleus": "¹⁷O", "count": 1, "place_Å": "-0.76 -1.56 -2.28", "from_the_nearest_atom_with_the_most_spin_Å": 2.04, "neighbours": "4 Al at 1.84 to 2.04 Å", "spin_on_each_atom": {"HSE06": 0.047, "DD-PBE0": 0.047, "r²SCAN": 0.047, "PBEsol": 0.048}, "spin_in_its_sphere_in_HSE06": {"s": 0.005, "p": 0.025}, "isotropic_a_MHz": {"HSE06": -50.7, "DD-PBE0": -50.7, "r²SCAN": -52.9, "PBEsol": -52.7}, "core's_part_of_a_in_HSE06_MHz": 3.71, "axial_b_MHz": {"HSE06": -5.66, "DD-PBE0": -5.71, "r²SCAN": -5.76, "PBEsol": -5.44}, "principal_values_in_HSE06_MHz": [-62.0, -45.1, -45.0], "axis_of_b_in_HSE06": "0.27 0.40 0.87", "quadrupole_coupling_eQVzz/h_MHz": {"HSE06": 2.72, "DD-PBE0": 2.75, "r²SCAN": 2.6, "PBEsol": 2.5}, "η_in_HSE06": 0.51}, {"nucleus": "²⁷Al", "count": 1, "place_Å": "-1.21 -0.16 0.47", "from_the_nearest_atom_with_the_most_spin_Å": 2.68, "neighbours": "3 O at 1.92 to 2.03 Å", "spin_on_each_atom": {"HSE06": 0.218, "DD-PBE0": 0.22, "r²SCAN": 0.222, "PBEsol": 0.21}, "spin_in_its_sphere_in_HSE06": {"s": 0.001, "p": 0.064, "d": 0.026}, "isotropic_a_MHz": {"HSE06": -9.33, "DD-PBE0": -8.41, "PBEsol": 5.16}, "axial_b_MHz": {"HSE06": 26.1, "DD-PBE0": 26.2, "r²SCAN": 26.0, "PBEsol": 25.2}, "principal_values_in_HSE06_MHz": [42.8, -39.0, -31.8], "axis_of_b_in_HSE06": "0.12 0.84 0.52", "quadrupole_coupling_eQVzz/h_MHz": {"HSE06": 11.5, "DD-PBE0": 11.7, "r²SCAN": 11.4, "PBEsol": 10.9}, "η_in_HSE06": 0.72}, {"nucleus": "¹⁷O", "count": 1, "place_Å": "-2.36 -1.62 -0.04", "from_the_nearest_atom_with_the_most_spin_Å": 3.15, "neighbours": "4 Al at 1.84 to 1.95 Å", "spin_on_each_atom": {"HSE06": 0.022, "DD-PBE0": 0.022, "r²SCAN": 0.023, "PBEsol": 0.022}, "spin_in_its_sphere_in_HSE06": {"s": 0.003, "p": 0.009}, "isotropic_a_MHz": {"HSE06": -25.3, "DD-PBE0": -25.3, "r²SCAN": -27.9, "PBEsol": -26.2}, "core's_part_of_a_in_HSE06_MHz": 1.18, "axial_b_MHz": {"HSE06": -2.25, "DD-PBE0": -2.31, "r²SCAN": -2.46, "PBEsol": -2.06}, "principal_values_in_HSE06_MHz": [-29.8, -23.1, -22.9], "axis_of_b_in_HSE06": "0.88 0.41 -0.24", "quadrupole_coupling_eQVzz/h_MHz": {"HSE06": 1.79, "DD-PBE0": 1.8, "r²SCAN": 1.69, "PBEsol": 1.66}, "η_in_HSE06": 0.8}], "agreement_between_methods": {"about": "Each is against HSE06. The overlap is 1 − Σ|s − s′|/Σ(|s| + |s′|) over all atoms, and is 1 where their spins are the same. The counts and the mean are over the shells above that have a principal value of 5 MHz or more in HSE06, and the mean is of the changes' sizes, in the principal value whose axis lies nearest to that of HSE06's largest.", "DD-PBE0": {"overlap_of_the_atoms'_spins": 0.99, "shells_with_the_same_sign_of_a": "8 of 8", "same_strongest_shell": true, "mean_change_in_the_largest_principal_value_percent": 1}, "r²SCAN": {"overlap_of_the_atoms'_spins": 0.98, "shells_with_the_same_sign_of_a": "7 of 8", "same_strongest_shell": true, "mean_change_in_the_largest_principal_value_percent": 9}, "PBEsol": {"overlap_of_the_atoms'_spins": 0.96, "shells_with_the_same_sign_of_a": "7 of 8", "same_strongest_shell": true, "mean_change_in_the_largest_principal_value_percent": 6}}, "host_crystal": {"space_group": "R-3c", "primitive_cell_Å": ["-4.7596 0.0000 0.0000", "2.3798 -4.1219 0.0000", "-2.3798 1.3740 4.3321"], "supercell_matrix": [[-2, -3, -1], [0, 2, -1], [3, 0, -1]], "nearest_image_Å": 12.7}, "run_times": ["a rough start in PBEsol or PBEsol+U, an HSE06 relaxation, and the couplings in HSE06 and then in the three other methods, in VASP (189 atoms): 3,003 s on 16 vCPUs (AMD EPYC)."]}